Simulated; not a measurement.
{"subject": "a clean grain boundary", "material": "Au (fcc)", "boundary": "Σ21 (111) twist boundary", "method": "Plane-wave PAW DFT in our DFT code, at 0 K, without vibrations or spin–orbit coupling. The cell is a periodic bicrystal of 91 atoms, with two equivalent boundaries about 16 Å apart. r²SCAN relaxed its atoms (to 0.01 eV/Å, from a shaken start in place of the program's test for saddles) and its third vector, with the other two held at r²SCAN's bulk lattice. The boundary's energy is the bicrystal's excess over the perfect crystal, on the same k-points in the plane. The work of separation is the energy to part one boundary into two faces in the same repeat, so it has no plastic work and no larger reconstruction. The faces are as the cut leaves them, and may keep part of the boundary. r²SCAN relaxed the faces on a coarser mesh, and their energy is on the bicrystal's. The values in PBEsol and RPBE are single points on r²SCAN's structures, scaled evenly to each method's own bulk volume. The bicrystal's mesh has 72 k-points, a Gaussian smearing of 0.15 eV is extrapolated to none, and the smooth cutoff's middle is 450 eV in r²SCAN, 450 eV in PBEsol and 450 eV in RPBE. The search for lower electronic states was on for these energies.", "search": "Potentials only proposed the structures. 1,399 trials, many with annealing, varied the grains' slide and the boundary's number of atoms, in repeats of up to 2 coincidence cells. Most ran on the learned potential NEP89, and the learned potential PET-MAD ranked the best. The first two searches, which were independent, ended on the same energy. r²SCAN relaxed 4 candidates, and this is the lowest that ended soundly, or the simplest within 0.003 J/m² plus 0.7% of it. The cut is the weakest that the potential found among 79 flat and wavy ones.", "lab_check": "This sort missed its lab check, of clean boundaries in metals. The median of three of our higher-energy boundaries stood for a polycrystal. The energies were measured hot, and ours are at 0 K. Works of separation are unchecked.", "our_tests": "These are of samples from all our crystals. Of 62 boundaries searched again, about three times as long and from other seeds, 4 fell by 3 to 5% in energy and no other by over 1%. In 30, grains 1.7 times as thick changed the energy by 1.3% on average (at most 6.5%), and the excess volume by 0.03 Å (10% of its mean). Relaxing 13 again, with no symmetry and the program's own tolerances and test for saddles, left 12 within 0.5%, while one grain of the other transformed. On six, VASP's r²SCAN was within 3% of our DFT code's in the work of separation, and in the energy within 4%, or 0.003 J/m² for a twin of 0.02.", "doubts": ["Some of these results are doubtful; see the notes after them."], "geometry": {"disorientation_deg": 21.8, "lower_grain's_directions": {"x": "[5-4-1]", "y": "[12-3]"}, "r²SCAN_lattice_constants_A": [4.124, 4.124, 4.124], "in_series": ["twist on (111), at 21.8° (the twist angle)"]}, "boundary_energy_J_m2": {"r²SCAN": 0.155, "PBEsol": 0.213, "RPBE": 0.135}, "work_of_separation_J_m2": {"r²SCAN": 1.62, "PBEsol": 1.8, "RPBE": 0.93}, "agreement": "The methods agree on the sign of the boundary's energy, and span 50% of r²SCAN's value. The methods agree on the sign of the work of separation, and span 54% of r²SCAN's value.", "r²SCAN_plain_faces": {"about": "r²SCAN relaxed the perfect crystal's slab, 14 Å thick or more and in its smallest repeat, at the flat cut on this plane that the potential found weakest. Where the grains' planes differ, it's the mean of their two slabs. The work to those faces is the work of that cleaving less the boundary's energy.", "work_of_cleaving_the_perfect_crystal_J_m2": 1.76, "work_of_separation_to_those_faces_J_m2": 1.6}, "r²SCAN_form": {"about": "A bond joins atoms within 3.52 Å. An atom is disturbed if its nearest shells, of twelve or more atoms, lie, as a root mean square, over a tenth of the shortest bond from their places in either grain. A hole's radius is the distance from its middle to the nearest nucleus. Counts are for one boundary.", "excess_volume_A3_per_A2": 0.19, "repeat_in_coincidence_cells": 1, "repeat's_area_A2": 51.6, "the_boundary's_plane_is": "no mirror or glide plane", "disturbed_atoms_per_nm2": 27.2, "net_bonds_missing_per_nm2": 5.8, "bonds_cut_in_separation_per_nm2": 34.9, "shortest_distances_A": {"bicrystal": {"Au–Au": 2.73}, "bulk": {"Au–Au": 2.92}}, "roomiest_hole's_radius_A": {"bicrystal": 2.13, "bulk": 2.06}}, "r²SCAN_sites": {"about": "The 12 most disturbed of the boundary's unlike sites, and then the bulk's.", "columns": ["element", "height_over_the_boundary_A", "in_each_repeat", "bonds", "shortest_bond_A", "mean_bond_A", "voronoi_volume_A3", "bader_charge_e"], "rows": [["Au", 1.24, 1, 11, 2.73, 2.94, 18.3, -0.01], ["Au", 1.23, 1, 11, 2.73, 2.94, 18.3, -0.01], ["Au", 1.23, 1, 11, 2.73, 2.94, 18.3, -0.01], ["Au", -1.26, 1, 12, 2.9, 2.94, 18.0, 0.0], ["Au", -1.41, 1, 11, 2.73, 2.94, 18.3, -0.01], ["Au", 1.15, 1, 12, 2.82, 2.95, 18.0, 0.0], ["Au", 1.15, 1, 12, 2.8, 2.96, 18.0, 0.0], ["Au", -1.4, 1, 11, 2.73, 2.94, 18.3, 0.0], ["Au", -1.41, 1, 11, 2.73, 2.94, 18.3, -0.01], ["Au", 1.16, 1, 12, 2.8, 2.96, 18.0, 0.0], ["Au", -1.34, 1, 12, 2.8, 2.96, 18.0, 0.0], ["Au", -1.33, 1, 12, 2.82, 2.96, 18.0, 0.0], ["Au", "bulk", null, 12, 2.92, 2.92, 17.5, 0.0]]}, "r²SCAN_other_forms": [{"repeat_in_coincidence_cells": 1, "boundary_energy_J_m2": 0.167, "excess_volume_A3_per_A2": 0.17}], "r²SCAN_structure": {"about": "The relaxed bicrystal, in Cartesian Å. One boundary lies at z = 15.67, and the other at about 1.", "cell": [[6.682, 3.858, 0.0], [-6.682, 3.858, 0.0], [0.231, 0.381, 31.331]], "atoms": ["Au 0.65 7.19 2.28", "Au -1.29 4.98 2.34", "Au -3.15 2.74 2.34", "Au -0.30 2.25 2.35", "Au 4.47 3.85 2.42", "Au 2.53 1.67 2.42", "Au 1.62 4.45 2.43", "Au -0.93 6.62 4.74", "Au 0.95 1.10 4.75", "Au 1.92 6.09 4.75", "Au -2.85 4.42 4.76", "Au -1.90 1.67 4.77", "Au 0.00 3.87 4.77", "Au 2.87 3.32 4.81", "Au -4.46 3.87 7.14", "Au 0.32 5.52 7.14", "Au -0.64 0.55 7.14", "Au 1.27 2.75 7.15", "Au -2.54 6.06 7.15", "Au 3.19 4.97 7.15", "Au -1.59 3.31 7.16", "Au 1.59 4.41 9.53", "Au -3.19 2.75 9.53", "Au 2.54 1.65 9.53", "Au -1.27 4.96 9.53", "Au 0.64 7.17 9.54", "Au 4.46 3.85 9.54", "Au -0.32 2.20 9.54", "Au -2.87 4.40 11.87", "Au 0.00 3.85 11.91", "Au 1.90 6.04 11.91", "Au 2.85 3.30 11.92", "Au -1.92 1.62 11.93", "Au -0.95 6.61 11.93", "Au 0.93 1.10 11.94", "Au -1.62 3.27 14.25", "Au -2.53 6.04 14.26", "Au -4.47 3.87 14.26", "Au 0.30 5.46 14.33", "Au 3.15 4.97 14.34", "Au 1.29 2.73 14.34", "Au 6.03 4.39 14.40", "Au 1.56 4.35 16.74", "Au 0.61 1.57 16.82", "Au -0.38 6.56 16.82", "Au 4.44 4.91 16.83", "Au -4.15 3.22 16.90", "Au 3.44 2.13 16.90", "Au -1.30 3.82 16.91", "Au 6.01 4.34 19.21", "Au 1.23 5.97 19.22", "Au 3.14 3.80 19.22", "Au 0.30 3.23 19.22", "Au -4.50 4.89 19.26", "Au -1.63 5.45 19.27", "Au -2.58 2.68 19.27", "Au -5.77 3.77 21.61", "Au 4.73 3.24 21.62", "Au -0.99 2.12 21.62", "Au -0.04 4.88 21.62", "Au 2.82 5.43 21.63", "Au 1.87 2.68 21.63", "Au -2.90 4.33 21.64", "Au 4.41 4.88 24.00", "Au -1.31 3.77 24.01", "Au -0.36 6.53 24.01", "Au 0.59 1.57 24.01", "Au 1.55 4.33 24.01", "Au -3.23 5.98 24.01", "Au -4.18 3.22 24.01", "Au 3.14 3.77 26.38", "Au -1.64 5.42 26.39", "Au -2.59 2.66 26.39", "Au 0.27 3.22 26.39", "Au -4.50 4.86 26.39", "Au 1.22 5.97 26.39", "Au 6.00 4.32 26.40", "Au 2.81 5.42 28.74", "Au 1.86 2.65 28.75", "Au 4.73 3.21 28.75", "Au -0.07 4.86 28.79", "Au -2.91 4.29 28.79", "Au -0.99 2.12 28.79", "Au 0.90 7.62 28.80", "Au 1.53 4.28 31.11", "Au 4.38 4.88 31.12", "Au -3.21 5.97 31.12", "Au -4.21 3.19 31.19", "Au 0.61 1.54 31.19", "Au -0.38 6.53 31.19", "Au -1.33 3.75 31.27"]}, "notes_on_the_results": {"doubts": ["So small an energy is sensitive to the k-points. "]}, "run_times": ["search for the boundary's low forms, on the learned potential NEP89 (in LAMMPS) and the learned potential PET-MAD, 2 runs: 390 to 420 s each on 16 vCPUs (AMD EPYC).", "r²SCAN relaxation of the bulk, in our DFT code (1 atoms): 11 s on 16 vCPUs (AMD EPYC).", "r²SCAN relaxation of one form of the boundary, with single points of it and of the perfect crystal, in our DFT code, 4 runs (84 to 91 atoms): 539 to 836 s each on 16 vCPUs (AMD EPYC, Intel Xeon).", "r²SCAN single points of the bicrystal and the perfect crystal, in our DFT code, in which at least one calculation stopped for want of memory: 1,269 s on 16 vCPUs (AMD EPYC).", "r²SCAN single points of the bicrystal and the perfect crystal, in our DFT code, 2 runs (84 to 91 atoms): 77 to 100 s each on one H100.", "search for the weakest cut, on the learned potential PET-MAD (91 atoms): 87 s on 16 vCPUs (AMD EPYC).", "r²SCAN relaxation and single point of the cleaved cell, in our DFT code (91 atoms): 46 s on one H100.", "PBEsol relaxation of the bulk, in our DFT code (1 atoms): 11 s on 16 vCPUs (AMD EPYC).", "PBEsol single points of the bicrystal and the perfect crystal, in our DFT code (91 atoms): 52 s on one H100.", "PBEsol single point of the cleaved cell, in our DFT code (91 atoms): 24 s on one H100.", "RPBE relaxation of the bulk, in our DFT code (1 atoms): 11 s on 16 vCPUs (AMD EPYC).", "RPBE single points of the bicrystal and the perfect crystal, in our DFT code (91 atoms): 51 s on one H100.", "RPBE single point of the cleaved cell, in our DFT code (91 atoms): 25 s on one H100.", "search for the perfect crystal's weakest flat cut, on the learned potential PET-MAD (6 atoms): 31 s on 8 vCPUs (AMD EPYC).", "r²SCAN relaxation and single point of the cleaved cell, in our DFT code (6 atoms): 75 s on 8 vCPUs (Intel Xeon)."]}